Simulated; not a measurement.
{"formula": "Ag2Pt3O8", "space_group": "C2/m", "property": "relaxed structure and formation energy", "method": {"name": "r²SCAN", "program": "our DFT code", "known_error": "On oxides and halides in our tests, it missed measured formation enthalpies by 0.07 eV per atom and volumes by 1% on average. Its competing phases and elements may have used any of our builds. Put on one zero, their energies agreed within 0.13 meV per atom in nine of ten, but about one magnetic run in fifty ended in another state."}, "notes": ["A learned potential took the relaxation's first steps, and DFT finished it. No distortion of lower symmetry was looked for, except any that an order of spins or orbitals brings, so the crystal may be unstable against one.", "The values with spin–orbit coupling rest on a further run, with no atom moved and the spins started along c. All the others leave it out. In our tests on six compounds, our DFT code and VASP differed by 0.01 eV per atom on average in the coupling's effect on the formation energy.", "The hull is built from a list of measured and predicted phases of these elements, in the same method. Most of those were relaxed by a learned potential and then loosely by DFT, which in a few left the potential's cell as it was.", "In our tests the cohesive energies of 22 transition metals missed by 0.4 eV per atom on average, and a compound carries its elements' errors in proportion.", "A label such as Pt1 counts that element's sites, in the structure's order.", "The formation energy is relative to fcc Ag, fcc Pt and O₂ molecules.", "Our list of phases has no other structure of this formula, so none was compared.", "Without a U, r²SCAN can turn an insulating oxide or halide with moments into a metal.", "r²SCAN can give a metal moments that are too large, or that the real one lacks, and can choose the wrong order."], "caution": "Some of these results are doubtful; see the notes after them.", "values": {"formation_energy_eV_per_atom": -0.45, "energy_above_hull_meV_per_atom": 50, "cohesive_energy_eV_per_atom": 3.95, "band_gap_eV": 0.0, "states_at_fermi_level_per_eV_per_atom": 0.22, "unenhanced_sommerfeld_coefficient_mJ_per_K2_per_mol_of_atoms": 0.51, "density_g_per_cm3": 9.12, "volume_Å3_per_atom": 13.01, "magnetic_order": "ferromagnetic", "kind_of_order_is_decided_in_this_method": false, "net_moment_μB_per_formula_unit": 1.99, "formation_energy_with_spin_orbit_eV_per_atom": -0.472, "band_gap_with_spin_orbit_eV": 0.0, "states_at_fermi_level_with_spin_orbit_per_eV_per_atom": 0.28, "dimensions_of_bonding": 3, "is_polar": false, "nearest_neighbours_Å": {"Pt–O": 1.98, "Ag–O": 2.25}, "neighbours": {"Ag": "6 O (3 at 2.25, 2 at 2.41 and 1 at 2.87 Å) [distorted AgO₆ trigonal prism]", "Pt1": "6 O (4 at 2.01 and 2 at 2.03 Å) [PtO₆ octahedron, angles 80 to 100°]", "Pt2": "6 O (2 at 1.98, 2 at 2.00 and 2 at 2.05 Å) [PtO₆ octahedron, angles 79 to 101°]", "O1": "3 Pt (1 at 2.03 and 2 at 2.05 Å) and 1 Ag at 2.87 Å", "O2": "2 Pt at 1.98 Å (101° apart) and 1 Ag at 2.25 Å", "O3": "2 Pt at 2.00 and 2.01 Å (100° apart) and 2 Ag at 2.25 and 2.41 Å"}, "shortest_distances_of_other_pairs_Å": {"Pt–Pt": 3.05, "Ag–Pt": 3.36, "Ag–Ag": 3.55}, "lowest_mixture_of_other_formulas": [{"formula": "AgPtO3", "space_group": "Cmmm", "share_of_atoms": 0.769, "formation_energy_eV_per_atom": -0.463, "structure_is_from": "our own calculations"}, {"formula": "PtO2", "space_group": "Pnnm", "share_of_atoms": 0.231, "formation_energy_eV_per_atom": -0.625, "structure_is_from": "the Materials Project"}], "energy_above_that_mixture_meV_per_atom": 50}, "structure": {"cell": {"a": 10.729, "b": 6.199, "c": 5.293, "beta": 106.09}, "sites": [["Ag", "4i", 0.2929, 0, 0.8846], ["Pt", "2a", 0, 0, 0], ["Pt", "4h", 0, 0.2537, 0.5], ["O", "4i", 0.0961, 0, 0.3897], ["O", "4i", 0.3977, 0, 0.5708], ["O", "8j", 0.1066, 0.2202, 0.8722]], "relaxed_in": "r²SCAN", "before_relaxation": {"source": "a calculated one from the Alexandria database", "space_group": "C2/m", "cell": {"a": 10.946, "b": 6.294, "c": 5.36, "beta": 106.71}, "sites": [["Ag", "4i", 0.2918, 0, 0.877], ["Pt", "2a", 0, 0, 0], ["Pt", "4h", 0, 0.2536, 0.5], ["O", "4i", 0.0951, 0, 0.3912], ["O", "4i", 0.3992, 0, 0.5716], ["O", "8j", 0.108, 0.2178, 0.8737]]}}, "notes_on_the_results": {"notes": ["The states at the Fermi level are averaged over about 0.1 eV. Its bands overlap so little that this average may be what gives it most of them, so they and the Sommerfeld coefficient are only rough.", "Another state ties with parallel spins, which are shown by convention.", "Through its 6 O, Ag shares edges with 2 Ag and 3 Pt, and corners with 7 Pt. Through its 6 O, Pt1 shares edges with 2 Ag and 4 Pt, and corners with 6 Ag. Through its 6 O, Pt2 shares edges with 2 Ag and 4 Pt, and corners with 4 Ag.", "The relaxed crystal is itself among the listed phases, one from Alexandria.", "The magnetic order is undecided, since the lowest states are too close to rank with confidence.", "It has no gap, as the valence and conduction bands overlap, by at least 0.09 eV.", "With spin–orbit coupling it has no gap, as the valence and conduction bands, of both spins together, overlap by at least 0.04 eV. Without it there is none, as they overlap by at least 0.09 eV. The two overlaps come from different k-points, so a change in them needn't all be the coupling's."]}, "run_times": {"relaxation_and_ground_state": ["The learned potential PET-MAD, first guess at the structure, which DFT may not use (13 atoms): 18 s on 4 vCPUs (AMD EPYC).", "Our DFT code, r²SCAN single point, 2 runs (13 atoms): 11 s (60 k-points, spin-polarised) and 17 s (189 k-points, light settings) on 4 vCPUs (AMD EPYC).", "Our DFT code, r²SCAN single point, 14 runs (spin-polarised): from 6 s (13 atoms, 189 k-points, light settings) to 51 s (26 atoms, 256 k-points) on 16 vCPUs, summing to 3.7 min.", "Our DFT code, r²SCAN relaxation, 2 runs (spin-polarised): 24 s (13 atoms, 216 k-points, 8 steps) and 57 s (26 atoms, 256 k-points, 4 steps) on 16 vCPUs (AMD EPYC).", "Our DFT code, r²SCAN single point with band energies, 5 runs (13 atoms, 512 k-points, spin-polarised): from 23 s (bands at 61 k-points) to 42 s (bands at 397 k-points) on 16 vCPUs (AMD EPYC), summing to 2.4 min.", "Our DFT code, r²SCAN single point with density of states (13 atoms, 135 k-points, 1,080-point k-mesh for the density of states, spin-polarised): 20 s on 16 vCPUs (AMD EPYC).", "Our DFT code, r²SCAN+SOC single point with density of states (13 atoms, 135 k-points, 1,080-point k-mesh for the density of states): 3.1 min on 16 vCPUs (AMD EPYC).", "Our DFT code, r²SCAN+SOC single point with band energies (13 atoms, 135 k-points, bands at 17 k-points): 71 s on 16 vCPUs (AMD EPYC).", "Together these used 3.3 vCPU-hours."]}}